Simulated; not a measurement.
{"formula": "Nd3S2Br5", "space_group": "Pnma", "property": "refractive index and optical absorption", "method": {"name": "r²SCAN+rVV10 by independent particles, moved to HSE06's gap, without excitons, local fields, phonons or spin–orbit coupling", "program": "our DFT code", "known_error": "We have no test with 4f electrons held in the core, and in our tests on 54 other crystals with direct gaps over 1.2 eV, it missed the refractive index measured below the gap by 3% on average."}, "notes": ["The 4f electrons of Nd are held in the core, so every transition from or to them is missing, and the real crystal can absorb light below these onsets.", "The onsets share the error of HSE06's gap. In our tests on six semiconductors with 4f electrons in the core, HSE06's gap was narrower than the measured one, mostly an edge of absorption, by 0.35 eV on average and by up to 0.6.", "Coordinates of k are in the reciprocal axes of the conventional cell.", "The remaining notes are on the crystal's structure and ground state.", "Nd is calculated as trivalent, with its 4f electrons held in the core, so their moment and levels are left out. Its PAW file is pslibrary's, regenerated with an added f projector that was set by agreement with VASP.", "The gap in r²SCAN+rVV10 is usually too narrow, but the 4f levels that are left out, above all Pr's and Tb's, can really lie inside a wide gap, and make the real one narrower still."], "values": {"refractive_index_at_long_wavelengths": 2.21, "electronic_permittivity": 4.9, "refractive_index_at_589_nm": 2.3, "refractive_index_at_589_nm_by_polarisation": {"along a": 2.33, "along b": 2.31, "along c": 2.26}, "birefringence_at_long_wavelengths": 0.064, "birefringence_at_589_nm": 0.076, "abbe_number": 19, "onset_of_direct_absorption_at_1_per_μm_eV": 3.96, "onset_above_band_gap_eV": 0.07, "onset_of_direct_absorption_at_10_per_μm_eV": 4.22, "direct_absorption_at_589_nm_per_μm": 0, "efficiency_of_an_ideal_solar_cell_0.5_μm_thick_by_direct_absorption_percent": 0.0}, "structure": {"cell": {"a": 7.217, "b": 22.469, "c": 6.832}, "sites": [["Nd", "4c", 0.046, 0.25, 0.0556], ["Nd", "8d", 0.1202, 0.1028, 0.4457], ["S", "8d", 0.1667, 0.6741, 0.694], ["Br", "4c", 0.1685, 0.25, 0.6332], ["Br", "8d", 0.0191, 0.6192, 0.1482], ["Br", "8d", 0.182, 0.5197, 0.6641]], "relaxed_in": "r²SCAN+rVV10", "starting_structure": "a calculated one from the Materials Project"}, "ground_state": {"method": "r²SCAN+rVV10", "program": "our DFT code", "energy_above_hull_meV_per_atom": 0, "magnetic_order_without_4f_moments": "none"}, "notes_on_the_results": {"notes": ["Every transition is moved up by 0.61 eV, which makes the least direct gap 3.93 eV, as in HSE06. The band gap in HSE06 is 3.90 eV, and without phonons nothing is absorbed between the two.", "The transition across r²SCAN+rVV10's least direct gap, at a point near k = (0, 0, 0.43), is weak: its Kane energy 2|p|²/m is 0.16 eV, as a mean over polarisations (0.00 along a, 0.48 along b and 0.00 along c). That is summed over the 2 transitions within about 0.03 eV of the lowest. The first transition at that point whose mean Kane energy is 1 eV or more lies 0.30 eV higher.", "Some polarisation reaches 1 per μm at 3.93 eV, and at 4.29 eV all of them do, a spread of 0.36 eV. By axis, it is first reached at 4.11 eV along a, 3.93 eV along b and 4.29 eV along c.", "Up to 11 eV, the mean ε₂, smoothed by 0.1 eV, has a peak of 8.0 at 6.8 eV."]}, "run_times": {"this_property": ["Our DFT code, HSE06 single point with band energies (40 atoms, 9 k-points, bands at 11 k-points): 16 min on 32 vCPUs (AMD EPYC).", "Our DFT code, r²SCAN+rVV10 single point with independent-particle optics (40 atoms, 18 k-points, 416 bands, k·p interpolation between the k-points): 77 s on 16 vCPUs (AMD EPYC).", "Our DFT code, r²SCAN+rVV10 single point with independent-particle optics (40 atoms, 18 k-points, 1 k-point for the optics, 144 empty bands): 48 s on 16 vCPUs (AMD EPYC).", "Together these used 8.9 vCPU-hours."]}}